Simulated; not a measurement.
{"series": "A molecule breaks one of a surface atom's bonds (the etchant: HF; the proton's relay: HF; the surface: Ge(110), with one H on each top Ge atom; the site: 1; the atom's end groups: F; the atom's bonds to the solid: 3; the kind of bond: one to the solid)", "what_changes": "the bond", "about": "These values are gathered from the members' own records, and the series may have further members that aren't given here. A pair of members is compared in the methods that have both. The methods disagree on it if two put it in opposite orders, each by more than any stated margin, and it's otherwise too close to tell if one is within that margin. Signs are counted likewise. A percentage is null where the mean size is within the margin. Agreement between methods doesn't show that they're right.", "quantities": [{"quantity": "the barrier from the lowest earlier minimum on the surface to the saddle, in eV", "methods_and_checks": ["Plane-wave PAW DFT on slabs in VASP 6.6.1, with no zero-point terms. A learned potential proposed the structures, r²SCAN+rVV10 converged them, and any other method is a single point on those. Where 17 saddles from the same search were set against experiments, mostly for small molecules on silicon and metals, r²SCAN+rVV10's energy from the gas was off by 0.38 eV on average (70% of their mean size), and too low in 16. Against seven measured activation energies of eliminations from silanes, halodisilanes and germanes in the gas, r²SCAN+rVV10 with zero-point terms was off by 0.18 eV on average (8%), and missed our mark on the changes between like reactions (0.28 eV off, or about 100% of their mean size). On those molecules ωB97M-V (7%) and CCSD(T) (5%) met our marks. The highest step of one atom's removal didn't predict the measured activation energies of eight whole etches of Si and SiO₂, and missed our mark. Three of those, all by halogens or their atoms, had a stage for which no path to a stable product was found, and the other five were off by 0.8 eV on average (about 80%). These checks, and any counts of repeated searches, are from calculations in our DFT code, another code. The quickest 26 of 28 steps that were searched afresh in both codes had the same sort of outcome, though in one a search found only a part of the path. Their r²SCAN+rVV10 barriers and other energies differed by a mean 0.018 eV (under 2%), and by at most 0.05 eV but for two reaction energies (0.13 and 0.28 eV), whose searches probably found different products. The other 2 weren't compared. RPBE has no dispersion term, so can put a state that dispersion binds, as it does a large adsorbed molecule, far too high. The methods' agreement is therefore also counted without it. A value “on a cluster” is a hybrid's on the slab, corrected to the named method on a cluster that is cut from it, and so isn't independent of that hybrid's."], "members": [{"member": "to *Ge (a back bond)", "note": "On its path the second molecule reacts by itself, and relays no proton, and the first only takes its place afterwards.", "r²SCAN+rVV10": 1.83, "HSE06-D3(BJ)": 2.01, "rev-vdW-DF2": 1.74, "RPBE": 1.89, "ωB97M-V on a cluster": 2.04}, {"member": "to *GeH (a chain bond)", "r²SCAN+rVV10": 2.25, "HSE06-D3(BJ)": 2.54, "rev-vdW-DF2": 2.13, "RPBE": 2.43, "ωB97M-V on a cluster": 2.61}], "agreement": {"margin": 0.03, "all methods but RPBE and ωB97M-V on a cluster": {"on_each_member's_sign": {"agree": 2, "disagree": 0}, "on_each_pair's_order": {"agree": 1, "disagree": 0}}, "all methods": {"on_each_member's_sign": {"agree": 2, "disagree": 0}, "on_each_pair's_order": {"agree": 1, "disagree": 0}}, "HSE06-D3(BJ) against r²SCAN+rVV10": {"on_each_member's_sign": {"agree": 2, "disagree": 0}, "on_each_pair's_order": {"agree": 1, "disagree": 0}, "mean_difference": 0.235, "mean_absolute_difference_as_percent_of_the_mean_size": 11.5, "mean_absolute_difference_in_changes_between_members_as_percent_of_their_mean_size": 26.2}, "rev-vdW-DF2 against r²SCAN+rVV10": {"on_each_member's_sign": {"agree": 2, "disagree": 0}, "on_each_pair's_order": {"agree": 1, "disagree": 0}, "mean_difference": -0.105, "mean_absolute_difference_as_percent_of_the_mean_size": 5.1, "mean_absolute_difference_in_changes_between_members_as_percent_of_their_mean_size": 7.1}, "RPBE against r²SCAN+rVV10": {"on_each_member's_sign": {"agree": 2, "disagree": 0}, "on_each_pair's_order": {"agree": 1, "disagree": 0}, "mean_difference": 0.12, "mean_absolute_difference_as_percent_of_the_mean_size": 5.9, "mean_absolute_difference_in_changes_between_members_as_percent_of_their_mean_size": 28.6}, "ωB97M-V on a cluster against r²SCAN+rVV10": {"on_each_member's_sign": {"agree": 2, "disagree": 0}, "on_each_pair's_order": {"agree": 1, "disagree": 0}, "mean_difference": 0.285, "mean_absolute_difference_as_percent_of_the_mean_size": 14.0, "mean_absolute_difference_in_changes_between_members_as_percent_of_their_mean_size": 35.7}}}, {"quantity": "the largest rise on the whole way from the reactants to the products, any desorption included, in eV", "methods_and_checks": ["Plane-wave PAW DFT on slabs in VASP 6.6.1, with no zero-point terms. A learned potential proposed the structures, r²SCAN+rVV10 converged them, and any other method is a single point on those. Where 17 saddles from the same search were set against experiments, mostly for small molecules on silicon and metals, r²SCAN+rVV10's energy from the gas was off by 0.38 eV on average (70% of their mean size), and too low in 16. Against seven measured activation energies of eliminations from silanes, halodisilanes and germanes in the gas, r²SCAN+rVV10 with zero-point terms was off by 0.18 eV on average (8%), and missed our mark on the changes between like reactions (0.28 eV off, or about 100% of their mean size). On those molecules ωB97M-V (7%) and CCSD(T) (5%) met our marks. The highest step of one atom's removal didn't predict the measured activation energies of eight whole etches of Si and SiO₂, and missed our mark. Three of those, all by halogens or their atoms, had a stage for which no path to a stable product was found, and the other five were off by 0.8 eV on average (about 80%). These checks, and any counts of repeated searches, are from calculations in our DFT code, another code. The quickest 26 of 28 steps that were searched afresh in both codes had the same sort of outcome, though in one a search found only a part of the path. Their r²SCAN+rVV10 barriers and other energies differed by a mean 0.018 eV (under 2%), and by at most 0.05 eV but for two reaction energies (0.13 and 0.28 eV), whose searches probably found different products. The other 2 weren't compared. RPBE has no dispersion term, so can put a state that dispersion binds, as it does a large adsorbed molecule, far too high. The methods' agreement is therefore also counted without it. A value “on a cluster” is a hybrid's on the slab, corrected to the named method on a cluster that is cut from it, and so isn't independent of that hybrid's."], "members": [{"member": "to *Ge (a back bond)", "note": "On its path the second molecule reacts by itself, and relays no proton, and the first only takes its place afterwards.", "r²SCAN+rVV10": 1.83, "HSE06-D3(BJ)": 2.01, "rev-vdW-DF2": 1.74, "RPBE": 1.89, "ωB97M-V on a cluster": 2.04}, {"member": "to *GeH (a chain bond)", "r²SCAN+rVV10": 2.25, "HSE06-D3(BJ)": 2.54, "rev-vdW-DF2": 2.13, "RPBE": 2.43, "ωB97M-V on a cluster": 2.61}], "agreement": {"margin": 0.03, "all methods but RPBE and ωB97M-V on a cluster": {"on_each_member's_sign": {"agree": 2, "disagree": 0}, "on_each_pair's_order": {"agree": 1, "disagree": 0}}, "all methods": {"on_each_member's_sign": {"agree": 2, "disagree": 0}, "on_each_pair's_order": {"agree": 1, "disagree": 0}}, "HSE06-D3(BJ) against r²SCAN+rVV10": {"on_each_member's_sign": {"agree": 2, "disagree": 0}, "on_each_pair's_order": {"agree": 1, "disagree": 0}, "mean_difference": 0.235, "mean_absolute_difference_as_percent_of_the_mean_size": 11.5, "mean_absolute_difference_in_changes_between_members_as_percent_of_their_mean_size": 26.2}, "rev-vdW-DF2 against r²SCAN+rVV10": {"on_each_member's_sign": {"agree": 2, "disagree": 0}, "on_each_pair's_order": {"agree": 1, "disagree": 0}, "mean_difference": -0.105, "mean_absolute_difference_as_percent_of_the_mean_size": 5.1, "mean_absolute_difference_in_changes_between_members_as_percent_of_their_mean_size": 7.1}, "RPBE against r²SCAN+rVV10": {"on_each_member's_sign": {"agree": 2, "disagree": 0}, "on_each_pair's_order": {"agree": 1, "disagree": 0}, "mean_difference": 0.12, "mean_absolute_difference_as_percent_of_the_mean_size": 5.9, "mean_absolute_difference_in_changes_between_members_as_percent_of_their_mean_size": 28.6}, "ωB97M-V on a cluster against r²SCAN+rVV10": {"on_each_member's_sign": {"agree": 2, "disagree": 0}, "on_each_pair's_order": {"agree": 1, "disagree": 0}, "mean_difference": 0.285, "mean_absolute_difference_as_percent_of_the_mean_size": 14.0, "mean_absolute_difference_in_changes_between_members_as_percent_of_their_mean_size": 35.7}}}, {"quantity": "the saddle's energy from the gas, in eV", "methods_and_checks": ["Plane-wave PAW DFT on slabs in VASP 6.6.1, with no zero-point terms. A learned potential proposed the structures, r²SCAN+rVV10 converged them, and any other method is a single point on those. Where 17 saddles from the same search were set against experiments, mostly for small molecules on silicon and metals, r²SCAN+rVV10's energy from the gas was off by 0.38 eV on average (70% of their mean size), and too low in 16. Against seven measured activation energies of eliminations from silanes, halodisilanes and germanes in the gas, r²SCAN+rVV10 with zero-point terms was off by 0.18 eV on average (8%), and missed our mark on the changes between like reactions (0.28 eV off, or about 100% of their mean size). On those molecules ωB97M-V (7%) and CCSD(T) (5%) met our marks. The highest step of one atom's removal didn't predict the measured activation energies of eight whole etches of Si and SiO₂, and missed our mark. Three of those, all by halogens or their atoms, had a stage for which no path to a stable product was found, and the other five were off by 0.8 eV on average (about 80%). These checks, and any counts of repeated searches, are from calculations in our DFT code, another code. The quickest 26 of 28 steps that were searched afresh in both codes had the same sort of outcome, though in one a search found only a part of the path. Their r²SCAN+rVV10 barriers and other energies differed by a mean 0.018 eV (under 2%), and by at most 0.05 eV but for two reaction energies (0.13 and 0.28 eV), whose searches probably found different products. The other 2 weren't compared. RPBE has no dispersion term, so can put a state that dispersion binds, as it does a large adsorbed molecule, far too high. The methods' agreement is therefore also counted without it. A value “on a cluster” is a hybrid's on the slab, corrected to the named method on a cluster that is cut from it, and so isn't independent of that hybrid's."], "members": [{"member": "to *Ge (a back bond)", "note": "On its path the second molecule reacts by itself, and relays no proton, and the first only takes its place afterwards.", "r²SCAN+rVV10": 0.9, "HSE06-D3(BJ)": 1.15, "rev-vdW-DF2": 0.87, "RPBE": 1.41, "ωB97M-V on a cluster": 1.21}, {"member": "to *GeH (a chain bond)", "r²SCAN+rVV10": 1.34, "HSE06-D3(BJ)": 1.73, "rev-vdW-DF2": 1.29, "RPBE": 1.98, "ωB97M-V on a cluster": 1.79}], "agreement": {"margin": 0.03, "all methods but RPBE and ωB97M-V on a cluster": {"on_each_member's_sign": {"agree": 2, "disagree": 0}, "on_each_pair's_order": {"agree": 1, "disagree": 0}}, "all methods": {"on_each_member's_sign": {"agree": 2, "disagree": 0}, "on_each_pair's_order": {"agree": 1, "disagree": 0}}, "HSE06-D3(BJ) against r²SCAN+rVV10": {"on_each_member's_sign": {"agree": 2, "disagree": 0}, "on_each_pair's_order": {"agree": 1, "disagree": 0}, "mean_difference": 0.32, "mean_absolute_difference_as_percent_of_the_mean_size": 28.6, "mean_absolute_difference_in_changes_between_members_as_percent_of_their_mean_size": 31.8}, "rev-vdW-DF2 against r²SCAN+rVV10": {"on_each_member's_sign": {"agree": 2, "disagree": 0}, "on_each_pair's_order": {"agree": 1, "disagree": 0}, "mean_difference": -0.04, "mean_absolute_difference_as_percent_of_the_mean_size": 3.6, "mean_absolute_difference_in_changes_between_members_as_percent_of_their_mean_size": 4.5}, "RPBE against r²SCAN+rVV10": {"on_each_member's_sign": {"agree": 2, "disagree": 0}, "on_each_pair's_order": {"agree": 1, "disagree": 0}, "mean_difference": 0.575, "mean_absolute_difference_as_percent_of_the_mean_size": 51.3, "mean_absolute_difference_in_changes_between_members_as_percent_of_their_mean_size": 29.5}, "ωB97M-V on a cluster against r²SCAN+rVV10": {"on_each_member's_sign": {"agree": 2, "disagree": 0}, "on_each_pair's_order": {"agree": 1, "disagree": 0}, "mean_difference": 0.38, "mean_absolute_difference_as_percent_of_the_mean_size": 33.9, "mean_absolute_difference_in_changes_between_members_as_percent_of_their_mean_size": 31.8}}}, {"quantity": "the adsorption energy, in eV", "methods_and_checks": ["Plane-wave PAW DFT on slabs in VASP 6.6.1, with no zero-point terms. A learned potential proposed the structures, r²SCAN+rVV10 converged them, and any other method is a single point on those. Where 17 saddles from the same search were set against experiments, mostly for small molecules on silicon and metals, r²SCAN+rVV10's energy from the gas was off by 0.38 eV on average (70% of their mean size), and too low in 16. Against seven measured activation energies of eliminations from silanes, halodisilanes and germanes in the gas, r²SCAN+rVV10 with zero-point terms was off by 0.18 eV on average (8%), and missed our mark on the changes between like reactions (0.28 eV off, or about 100% of their mean size). On those molecules ωB97M-V (7%) and CCSD(T) (5%) met our marks. The highest step of one atom's removal didn't predict the measured activation energies of eight whole etches of Si and SiO₂, and missed our mark. Three of those, all by halogens or their atoms, had a stage for which no path to a stable product was found, and the other five were off by 0.8 eV on average (about 80%). These checks, and any counts of repeated searches, are from calculations in our DFT code, another code. The quickest 26 of 28 steps that were searched afresh in both codes had the same sort of outcome, though in one a search found only a part of the path. Their r²SCAN+rVV10 barriers and other energies differed by a mean 0.018 eV (under 2%), and by at most 0.05 eV but for two reaction energies (0.13 and 0.28 eV), whose searches probably found different products. The other 2 weren't compared. RPBE has no dispersion term, so can put a state that dispersion binds, as it does a large adsorbed molecule, far too high. The methods' agreement is therefore also counted without it. A value “on a cluster” is a hybrid's on the slab, corrected to the named method on a cluster that is cut from it, and so isn't independent of that hybrid's."], "members": [{"member": "to *Ge (a back bond)", "note": "On its path the second molecule reacts by itself, and relays no proton, and the first only takes its place afterwards.", "r²SCAN+rVV10": -0.93, "HSE06-D3(BJ)": -0.85, "rev-vdW-DF2": -0.87, "RPBE": -0.49, "ωB97M-V on a cluster": -0.83}, {"member": "to *GeH (a chain bond)", "r²SCAN+rVV10": -0.92, "HSE06-D3(BJ)": -0.81, "rev-vdW-DF2": -0.84, "RPBE": -0.45, "ωB97M-V on a cluster": -0.82}], "agreement": {"margin": 0.03, "all methods but RPBE and ωB97M-V on a cluster": {"on_each_member's_sign": {"agree": 2, "disagree": 0}, "on_each_pair's_order": {"agree": 0, "disagree": 0, "too_close_to_tell": 1}}, "all methods": {"on_each_member's_sign": {"agree": 2, "disagree": 0}, "on_each_pair's_order": {"agree": 0, "disagree": 0, "too_close_to_tell": 1}}, "HSE06-D3(BJ) against r²SCAN+rVV10": {"on_each_member's_sign": {"agree": 2, "disagree": 0}, "on_each_pair's_order": {"agree": 0, "disagree": 0, "too_close_to_tell": 1}, "mean_difference": 0.095, "mean_absolute_difference_as_percent_of_the_mean_size": 10.3, "mean_absolute_difference_in_changes_between_members_as_percent_of_their_mean_size": null}, "rev-vdW-DF2 against r²SCAN+rVV10": {"on_each_member's_sign": {"agree": 2, "disagree": 0}, "on_each_pair's_order": {"agree": 0, "disagree": 0, "too_close_to_tell": 1}, "mean_difference": 0.07, "mean_absolute_difference_as_percent_of_the_mean_size": 7.6, "mean_absolute_difference_in_changes_between_members_as_percent_of_their_mean_size": null}, "RPBE against r²SCAN+rVV10": {"on_each_member's_sign": {"agree": 2, "disagree": 0}, "on_each_pair's_order": {"agree": 0, "disagree": 0, "too_close_to_tell": 1}, "mean_difference": 0.455, "mean_absolute_difference_as_percent_of_the_mean_size": 49.2, "mean_absolute_difference_in_changes_between_members_as_percent_of_their_mean_size": null}, "ωB97M-V on a cluster against r²SCAN+rVV10": {"on_each_member's_sign": {"agree": 2, "disagree": 0}, "on_each_pair's_order": {"agree": 0, "disagree": 0, "too_close_to_tell": 1}, "mean_difference": 0.1, "mean_absolute_difference_as_percent_of_the_mean_size": 10.8, "mean_absolute_difference_in_changes_between_members_as_percent_of_their_mean_size": null}}}, {"quantity": "the reaction energy, in eV", "methods_and_checks": ["Plane-wave PAW DFT on slabs in VASP 6.6.1, with no zero-point terms. A learned potential proposed the structures, r²SCAN+rVV10 converged them, and any other method is a single point on those. Where 17 saddles from the same search were set against experiments, mostly for small molecules on silicon and metals, r²SCAN+rVV10's energy from the gas was off by 0.38 eV on average (70% of their mean size), and too low in 16. Against seven measured activation energies of eliminations from silanes, halodisilanes and germanes in the gas, r²SCAN+rVV10 with zero-point terms was off by 0.18 eV on average (8%), and missed our mark on the changes between like reactions (0.28 eV off, or about 100% of their mean size). On those molecules ωB97M-V (7%) and CCSD(T) (5%) met our marks. The highest step of one atom's removal didn't predict the measured activation energies of eight whole etches of Si and SiO₂, and missed our mark. Three of those, all by halogens or their atoms, had a stage for which no path to a stable product was found, and the other five were off by 0.8 eV on average (about 80%). These checks, and any counts of repeated searches, are from calculations in our DFT code, another code. The quickest 26 of 28 steps that were searched afresh in both codes had the same sort of outcome, though in one a search found only a part of the path. Their r²SCAN+rVV10 barriers and other energies differed by a mean 0.018 eV (under 2%), and by at most 0.05 eV but for two reaction energies (0.13 and 0.28 eV), whose searches probably found different products. The other 2 weren't compared. RPBE has no dispersion term, so can put a state that dispersion binds, as it does a large adsorbed molecule, far too high. The methods' agreement is therefore also counted without it. A value “on a cluster” is a hybrid's on the slab, corrected to the named method on a cluster that is cut from it, and so isn't independent of that hybrid's."], "members": [{"member": "to *Ge (a back bond)", "note": "On its path the second molecule reacts by itself, and relays no proton, and the first only takes its place afterwards.", "r²SCAN+rVV10": -0.05, "HSE06-D3(BJ)": 0.12, "rev-vdW-DF2": 0.0, "RPBE": 0.17, "ωB97M-V on a cluster": -0.02}, {"member": "to *GeH (a chain bond)", "r²SCAN+rVV10": 0.39, "HSE06-D3(BJ)": 0.58, "rev-vdW-DF2": 0.54, "RPBE": 1.03, "ωB97M-V on a cluster": 0.47}], "agreement": {"margin": 0.03, "all methods but RPBE and ωB97M-V on a cluster": {"on_each_member's_sign": {"agree": 1, "disagree": 1}, "on_each_pair's_order": {"agree": 1, "disagree": 0}}, "all methods": {"on_each_member's_sign": {"agree": 1, "disagree": 1}, "on_each_pair's_order": {"agree": 1, "disagree": 0}}, "HSE06-D3(BJ) against r²SCAN+rVV10": {"on_each_member's_sign": {"agree": 1, "disagree": 1}, "on_each_pair's_order": {"agree": 1, "disagree": 0}, "mean_difference": 0.18, "mean_absolute_difference_as_percent_of_the_mean_size": 81.8, "mean_absolute_difference_in_changes_between_members_as_percent_of_their_mean_size": 4.5}, "rev-vdW-DF2 against r²SCAN+rVV10": {"on_each_member's_sign": {"agree": 1, "disagree": 0, "too_close_to_tell": 1}, "on_each_pair's_order": {"agree": 1, "disagree": 0}, "mean_difference": 0.1, "mean_absolute_difference_as_percent_of_the_mean_size": 45.5, "mean_absolute_difference_in_changes_between_members_as_percent_of_their_mean_size": 22.7}, "RPBE against r²SCAN+rVV10": {"on_each_member's_sign": {"agree": 1, "disagree": 1}, "on_each_pair's_order": {"agree": 1, "disagree": 0}, "mean_difference": 0.43, "mean_absolute_difference_as_percent_of_the_mean_size": 195.5, "mean_absolute_difference_in_changes_between_members_as_percent_of_their_mean_size": 95.5}, "ωB97M-V on a cluster against r²SCAN+rVV10": {"on_each_member's_sign": {"agree": 1, "disagree": 0, "too_close_to_tell": 1}, "on_each_pair's_order": {"agree": 1, "disagree": 0}, "mean_difference": 0.055, "mean_absolute_difference_as_percent_of_the_mean_size": 25.0, "mean_absolute_difference_in_changes_between_members_as_percent_of_their_mean_size": 11.4}}}]}